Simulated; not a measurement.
{"formula": "KTlTe", "space_group": "Pnma", "property": "relaxed structure and formation energy", "method": {"name": "r²SCAN+rVV10", "program": "our DFT code"}, "notes": ["The values with spin–orbit coupling rest on a further run, with no atom moved. All the others leave it out. In our tests on six compounds, our DFT code and VASP differed by 0.01 eV per atom on average in the coupling's effect on the formation energy.", "The hull is built from a list of measured and predicted phases of these elements, in the same method. Most of those were relaxed by a learned potential and then loosely by DFT, which in a few left the potential's cell as it was.", "Without spin–orbit coupling, which lowers free atoms of Tl, Pb, Bi and Po, the cohesive energy is too high.", "The formation energy is relative to bcc K, hcp Tl and trigonal Te.", "Without spin–orbit coupling, a narrow gap in r²SCAN+rVV10 of a compound of Sb, Te, Hg or Tl can be too wide as well as too narrow.", "With spin–orbit coupling a gap in r²SCAN+rVV10 is usually too narrow, so it needn't be nearer the real one than the gap without."], "structure": {"cell": {"a": 7.941, "b": 5.05, "c": 11.029}, "sites": [["K", "4c", 0.0323, 0.25, 0.1847], ["Tl", "4c", 0.1694, 0.25, 0.5731], ["Te", "4c", 0.2686, 0.25, 0.8907]], "relaxed_in": "r²SCAN+rVV10", "before_relaxation": {"source": "a calculated one from the Open Quantum Materials Database", "space_group": "Pnma", "cell": {"a": 8.37, "b": 5.236, "c": 10.77}, "sites": [["K", "4c", 0.0303, 0.25, 0.1817], ["Tl", "4c", 0.1558, 0.25, 0.5713], ["Te", "4c", 0.2648, 0.25, 0.8873]]}}, "values": {"formation_energy_eV_per_atom": -0.769, "energy_above_hull_meV_per_atom": 10, "cohesive_energy_eV_per_atom": 2.7, "band_gap_eV": 1.16, "gap_is_direct": false, "least_direct_gap_eV": 1.51, "density_g_per_cm3": 5.57, "volume_Å3_per_atom": 36.86, "magnetic_order": "none", "formation_energy_with_spin_orbit_eV_per_atom": -0.744, "band_gap_with_spin_orbit_eV": 0.91, "least_direct_gap_with_spin_orbit_eV": 1.22, "dimensions_of_bonding": 3, "is_polar": false, "nearest_neighbours_Å": {"Tl–Te": 3.21, "K–Te": 3.57}, "neighbours": {"K": "5 Te (2 at 3.57 and 3 at 3.75 Å) and 5 Tl (2 at 3.67, 2 at 4.01 and 1 at 4.05 Å)", "Tl": "4 Te (1 at 3.21, 2 at 3.27 and 1 at 3.59 Å), 5 K (2 at 3.67, 2 at 4.01 and 1 at 4.05 Å) and 2 Tl at 4.03 Å", "Te": "4 Tl (1 at 3.21, 2 at 3.27 and 1 at 3.59 Å) and 5 K (2 at 3.57 and 3 at 3.75 Å)"}, "lowest_mixture_of_other_formulas": [{"formula": "K2Te", "space_group": "Fm-3m", "share_of_atoms": 0.5, "formation_energy_eV_per_atom": -1.205, "structure_is_from": "the Materials Project"}, {"formula": "Tl2Te", "space_group": "C2/c", "share_of_atoms": 0.5, "formation_energy_eV_per_atom": -0.342, "structure_is_from": "the Materials Project"}], "energy_above_that_mixture_meV_per_atom": 4}, "notes_on_the_results": {"notes": ["DFT reaches this structure both by itself and after a learned potential has taken the relaxation's first steps. No distortion of lower symmetry was looked for, except any that an order of spins or orbitals brings, so the crystal may be unstable against one.", "Through its 4 Te, Tl shares edges with 2 Tl, and corners with 8 Tl (Tl–Te–Tl 101 to 129°). That count leaves out K.", "The crystal lies 10 meV per atom above another structure of this formula, one built by analogy with a form of CsKTe, in space group Pnma too but with its atoms arranged differently. That structure has a formation energy of −0.779 eV per atom and 36.1 Å³ per atom, and is listed with 12 atoms in its primitive cell. On its own mesh of k-points, that structure's gap is 1.1 eV in r²SCAN+rVV10.", "No moments survive from a start with parallel spins.", "The band gap is indirect, from a point near k = (0, 0.07, 0) to a point near k = (0.34, 0.35, 0). The least direct gap lies at a point near k = (0.39, 0.26, 0). Here k is in the reciprocal axes of the conventional cell."], "on_the_method": {"known_error": "On compounds with a large volume per atom in our tests, it missed measured formation enthalpies by 0.06 eV per atom and volumes by 1.7% on average. Its competing phases and elements may have used any of our builds. Put on one zero, their energies agreed within 0.13 meV per atom in nine of ten, but about one magnetic run in fifty ended in another state."}}, "run_times": {"relaxation_and_ground_state": ["The learned potential PET-MAD, first guess at the structure, which DFT may not use (12 atoms): 14 s on 4 vCPUs (AMD EPYC).", "Our DFT code, r²SCAN+rVV10 single point, 3 runs (12 atoms): from 5 s (16 k-points) to 22 s (24 k-points, spin-polarised) on 4 vCPUs, summing to 43 s.", "Our DFT code, r²SCAN+rVV10 relaxation, 4 runs (12 atoms): from 7 s (24 k-points, 2 steps) to 37 s (24 k-points, 9 steps) on 4 vCPUs, summing to 82 s.", "Our DFT code, r²SCAN+rVV10 single point with band energies, 3 runs (12 atoms, 24 k-points): from 11 s (bands at 21 k-points) to 34 s (bands at 27 k-points) on 4 vCPUs, summing to 63 s.", "Our DFT code, r²SCAN+rVV10+SOC single point with band energies (12 atoms, 16 k-points, bands at 15 k-points): 55 s on 4 vCPUs (Intel Xeon).", "Our DFT code, r²SCAN+rVV10+SOC single point with band energies (12 atoms, 16 k-points, with a search for the band edges over many further k-points): 8 s on 16 vCPUs (AMD EPYC).", "Together these used 19 vCPU-minutes."]}}